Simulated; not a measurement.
{"formula": "LaBO3", "space_group": "P2_1/m", "property": "surface energy and band edges", "of": {"face": "(0 0 1)", "termination": "2 O, with La at 0.32 Å beneath it as cut"}, "method": {"name": "r²SCAN on a slab, with HSE06 for the band edges that are marked so", "program": "dft", "known_error": "In our tests on ten faces, ionisation energies were on average 0.4 eV off in HSE06 and 0.8 in r²SCAN, and up to 1.1 and 1.7 too low (MgO), and seven faces' affinities 0.3 and 0.4 eV off on average, and up to 0.9 and 1.2; the surface energy is untested."}, "notes": ["The band edges are the crystal's own, and leave out the face's states in the gap.", "The cut breaks 18.8 La–O (2.67 Å) bonds per nm², for the two new faces together.", "The slab is bare and stoichiometric. A learned potential (PET-OMat) chose its cut and starting positions, from which r²SCAN relaxed it, with its middle held. A reconstruction may have been missed.", "The remaining notes are on the crystal's structure and ground state.", "A real form can lie above another if it is made at high pressure or temperature. DFT can also misrank two forms, as r²SCAN puts rutile above anatase, and hcp Co above bcc.", "The gap in r²SCAN is typically 20 to 30% too narrow, by our tests."], "values": {"surface_energy_J_per_m2": 0.67, "ionisation_energy_eV": 5.76, "electron_affinity_eV": 1.02, "ionisation_energy_hse06_eV": 6.52, "electron_affinity_hse06_eV": 0.26, "gap_at_face_eV": 4.48, "filled_surface_states_above_valence_top_eV": 0.26, "tensile_surface_stress_averaged_over_directions_N_per_m": 1.9, "outer_atoms_move_out_from_slab_middle_A": {"O": -0.04}}, "structure": {"cell": {"a": 4.187, "b": 5.09, "c": 6.339, "beta": 107.86}, "sites": [["La", "2e", 0.1199, 0.25, 0.2756], ["B", "2e", 0.4973, 0.25, 0.753], ["O", "2e", 0.8263, 0.25, 0.8837], ["O", "4f", 0.3421, 0.0173, 0.6721]], "relaxed_in": "r²SCAN", "starting_structure": "a measured one from the Crystallography Open Database", "slab": {"atoms": 40, "thickness_A": 24.1, "surface_cell": {"a": 4.19, "b": 5.09, "gamma": 90.0}}}, "ground_state": {"method": "r²SCAN", "program": "dft", "energy_above_hull_meV_per_atom": 16, "magnetic_order": "none"}, "notes_on_the_results": {"notes": ["The remaining notes are on the crystal's structure and ground state.", "The crystal lies 16 meV per atom above another structure of this formula, a measured one (COD 2208746) in space group Pnma."]}, "run_times": {"this_property": ["The learned potential PET-OMat, first guess at the structure, which DFT may not use (10 atoms): 8 s on 4 vCPUs (Intel Xeon).", "The learned potential PET-OMat, screening and relaxations of candidate slabs, 3 runs (at most 128 atoms): from 95 s (1 face) to 6.9 min (13 faces) on 16 vCPUs, summing to 10 min.", "r²SCAN relaxation in a fixed cell, 6 runs (cell with vacuum): from 65 s (30 atoms, 16 k-points, 6 steps) to 2.9 min (60 atoms, 9 k-points, 5 steps) on 16 vCPUs, summing to 11 min.", "r²SCAN single point, 8 runs: from 7 s (10 atoms, 80 k-points) to 40 s (30 atoms, 16 k-points, cell with vacuum) on 4 vCPUs, summing to 2.4 min.", "r²SCAN single point, 4 runs (cell with vacuum): from 11 s (40 atoms, 20 k-points) to 55 s (60 atoms, 16 k-points) on 16 vCPUs, summing to 2.1 min.", "r²SCAN single point with band energies, 3 runs (cell with vacuum): from 52 s (40 atoms, 20 k-points, bands at 33 k-points) to 1.8 min (60 atoms, 16 k-points, bands at 20 k-points) on 16 vCPUs, summing to 3.7 min.", "r²SCAN single point with band energies, 2 runs (10 atoms, bands at 1 k-point): 5 s (40 k-points) and 6 s (60 k-points) on 4 vCPUs (Intel Xeon).", "HSE06 single point with band energies (10 atoms, 40 k-points, bands at 3 k-points): 34 s on 16 vCPUs (Intel Xeon).", "HSE06 single point, 3 runs (cell with vacuum): from 2.9 min (30 atoms, 9 k-points) to 7.2 min (40 atoms, 4 k-points) on 16 vCPUs (AMD EPYC), summing to 16 min.", "Together these used 12 vCPU-hours.", "These runs were for 3 cuts of its faces together."]}}